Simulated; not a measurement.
{"formula": "Sc2Mo3Si4", "space_group": "Pnma", "property": "electric field gradients and quadrupole couplings", "method": {"name": "r²SCAN", "program": "dft", "known_error": "In our tests on 74 crystals, 83 quadrupole couplings of various elements lay typically 10% from the measured ones, and within 25% four times in five, though small ones can be far off."}, "notes": ["The gradients are for atoms at rest. Vzz is the tensor's principal value of largest size. A coupling is the size of eQVzz/h, for the isotope's tabulated quadrupole moment Q (Stone, IAEA, INDC(NDS)-0833, 2021). A site's number counts its element's sites in the structure's order."], "caution": "Some of these results are doubtful; see the notes after them.", "values": {"sites": {"Sc": {"Vzz_1e21_V_per_m2": -1.04, "asymmetry": 0.84, "Vzz_axis": "at 57° to its shortest bond (to Si)", "isotope": "45Sc", "quadrupole_coupling_size_MHz": 5.51, "highest_NQR_line_MHz": 1.09}, "Mo1": {"Vzz_1e21_V_per_m2": 2.9, "asymmetry": 0.35, "isotope": "95Mo", "quadrupole_coupling_size_MHz": 1.54, "highest_NQR_line_MHz": 0.452}, "Mo2": {"Vzz_1e21_V_per_m2": -4.98, "asymmetry": 0.94, "isotope": "95Mo", "quadrupole_coupling_size_MHz": 2.65, "highest_NQR_line_MHz": 0.708}, "Si1": {"Vzz_1e21_V_per_m2": 1.99, "asymmetry": 0.6}, "Si2": {"Vzz_1e21_V_per_m2": -3.27, "asymmetry": 0.69}, "Si3": {"Vzz_1e21_V_per_m2": -2.98, "asymmetry": 0.54}}}, "structure": {"cell": {"a": 6.539, "b": 12.628, "c": 6.774}, "sites": [["Sc", "8d", 0.0032, 0.0929, 0.1697], ["Mo", "4c", 0.1651, 0.25, 0.4943], ["Mo", "8d", 0.1708, 0.6236, 0.3334], ["Si", "4c", 0.0329, 0.25, 0.8749], ["Si", "4c", 0.299, 0.25, 0.1383], ["Si", "8d", 0.1642, 0.0449, 0.5372]], "relaxed_in": "r²SCAN", "starting_structure": "a calculated one from the Materials Project"}, "ground_state": {"method": "r²SCAN", "program": "dft", "energy_above_hull_meV_per_atom": 0, "magnetic_order": "none"}, "notes_on_the_results": {"notes": ["At Mo1, Mo2, Si1, Si2 and Si3, a coarser mesh of k-points may change the gradient by up to a quarter, or by 0.04 × 10²¹ V/m² where it is small.", "Where the asymmetry is near 1, Vzz's sign and axis say little.", "The remaining notes are on the crystal's structure and ground state.", "Learned potentials relaxed some other structures of this formula and put them higher, and DFT didn't calculate them, so one may still be lower."]}, "run_times": {"this_property": ["r²SCAN single point with electric field gradients, 2 runs (36 atoms): 16 s (100 k-points) and 36 s (180 k-points) on 16 vCPUs (AMD EPYC)."]}}